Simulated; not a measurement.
{"formula": "C2H10N2O6P2Zn2", "space_group": "P2_1/c", "property": "point defect", "of": {"defect": "N vacancy"}, "method": {"name": "r²SCAN+rVV10 supercell at one k-point, searched from several starting structures in PBEsol, corrected for its size, and set against HSE06's band edges", "program": "VASP 6.6.1, with our DFT code for the band edges and the permittivity, and pydefect 0.10.1 for the correction", "known_error": "Seven anion vacancies' levels were 0.6 eV from measured ones on average; formation energies were 0.5 eV off for Schottky and Frenkel pairs, nearly all in halides, and a like calculation of neutral oxygen vacancies was 0.8 eV off."}, "notes": ["Charges from +3 to −1 were calculated, in a supercell of 96 atoms whose images lie 8.5 Å apart. There, at one mean-value k-point, away from Γ, VASP relaxed 15 defect structures with PBEsol, and then, with r²SCAN+rVV10, the best at each charge that the defect held. A relaxation stops, often at its first step in the second functional, once it is predicted to gain under 4 meV more in the first or 8 meV in the second, and that gain is counted. One that runs out of steps may have up to 50 meV left. The size correction (after Kumagai and Oba) uses a static permittivity of 4.1 to 5.3 by axis.", "The remaining notes are on the crystal's structure and ground state.", "The gap in r²SCAN+rVV10 is typically 20 to 30% too narrow, by our tests."], "caution": "Some of these results are doubtful; see the notes after them.", "structure": {"cell": {"a": 5.862, "b": 10.889, "c": 8.49, "beta": 118.88}, "sites": [["N", "4e", 0.1849, 0.1095, 0.4292], ["H", "4e", 0.0888, 0.1873, 0.4328], ["H", "4e", 0.1505, -0.0002, 0.7054], ["H", "4e", 0.141, 0.5818, 0.9278], ["H", "4e", 0.3524, 0.1076, 0.5506], ["H", "4e", 0.3836, 0.6423, 0.463], ["Zn", "4e", 0.276, 0.1203, 0.2317], ["C", "4e", 0.0305, 0.0005, 0.4224], ["P", "4e", 0.3071, 0.6541, 0.5958], ["O", "4e", 0.0101, 0.6658, 0.4998], ["O", "4e", 0.4042, 0.5404, 0.7151], ["O", "4e", 0.433, 0.7304, 0.2047]], "relaxed_in": "r²SCAN+rVV10", "starting_structure": "a measured one from the Crystallography Open Database"}, "values": {"host_band_gap_eV": 7.09, "stable_charges": null, "transition_levels": [{"charges": "+1/-1", "above_valence_band_eV": 3.67, "below_conduction_band_eV": 3.42}], "formation_energy_with_fermi_level_at_valence_band_top_eV": {"+1": -1.48, "0": 2.67, "-1": 5.86}, "formation_energy_with_fermi_level_in_mid_gap_eV": 2.07, "growth_for_these_energies": {"chemical_potentials_from_elements_at_0_K_eV": {"N": -0.87}, "in_equilibrium_with": ["the phases into which the crystal would decompose, in its place", "elemental C", "solid CH₄ from the Materials Project", "solid ZnP₂ from the Materials Project", "solid Zn₄P₆ON₁₂ from the Materials Project", "solid NH₄ZnPO₄", "solid NH₄Zn₄(NH₃)(PO₄)₃ from the Materials Project"]}, "capture_of_a_carrier": {"charge_before": 0, "captures": "electron", "zero_phonon_line_eV": 3.91, "relaxation_energy_eV": 2.69, "mean_phonon_energy_meV": null, "huang_rhys_factor": null, "classical_barrier_to_nonradiative_capture_eV": null, "emission_peak_if_radiative_eV": 1.22, "emission_width_at_300_K_eV": 1.17}}, "ground_state": {"method": "r²SCAN+rVV10", "program": "our DFT code", "energy_above_hull_meV_per_atom": 76, "magnetic_order": "none"}, "notes_on_the_results": {"notes": ["Aligned by the mean electrostatic potential, HSE06's valence-band top lies 0.79 eV below r²SCAN+rVV10's, and its conduction-band bottom 0.53 eV above r²SCAN+rVV10's, whose gap is 5.77 eV with the supercell's settings. Unless it is said below, a deep level stays put while those edges move, so its depth changes by that edge's shift.", "The level (+1/−1) takes more than one electron at once (negative U), and there the charge 0 lies 0.48 eV higher.", "At a charge of +1, its 2 nearest H (at first 1.03 Å away) move by up to 0.8 Å outwards and 0.5 Å inwards, and 4 atoms have between them formed 1 H–O bond of 0.98 Å and 1 C–H bond of 1.10 Å. At a charge of −1, one H atom nearby moves 2.7 Å, into the empty site, and then has 1 H at 0.75 Å, while one other H atom moves 1.9 Å away from the site.", "By these energies the crystal can't form from H₂, N₂ and O₂ at 1000 K and 1 bar (−0.71 eV for H, −1.03 eV for N and −1.10 eV for O), so, of the growths that its competing phases allow, the one that needs the least of those gases is taken, whether or not it is the best. These energies put the crystal 76 meV per atom above its competing phases of other formulas, so it is taken as level with them, which narrows the chemical potentials' range or fixes them.", "At a charge of 0 the defect can capture an electron from the conduction-band bottom, which frees 3.91 eV. The atoms then rearrange, by 13.7 amu^½ Å in mass-weighted distance, and give 2.69 eV to phonons, so the emission peaks at 1.22 eV. Of that relaxation, 0.31 eV is the correction for the cell's size, mostly for the ions' polarisation beyond it. The motion and its forces are only those within the cell. An atom moves by 1.5 Å or more, so that distance is too long if a like site lies nearer. By the forces that set off that motion, the phonons' mean energy is 85 meV, and so the Huang–Rhys factor is 32. That makes the band 1.13 eV wide at half its height in the cold, and 1.17 eV at 300 K. The two states' parabolas cross 0.14 eV up, which is the classical barrier to capture without light. Any error in HSE06's gap passes into these energies. This capture is at the level (0/−1), 3.19 eV above the valence-band top and 3.91 eV below the conduction-band bottom. That isn't among the levels above, since the state at a charge of 0 misses being stable by 0.48 eV where it comes nearest. In that state, with one unpaired electron and 44% of the atoms' spin on one Zn, its 2 nearest H (at first 1.03 Å away) move by up to 0.6 Å outwards and 0.3 Å inwards, and 4 atoms have between them formed 1 H–O bond of 1.08 Å and 1 C–H bond of 1.10 Å. One pair of parabolas doesn't describe so long a move, so the phonons' energy, the Huang–Rhys factor and the barrier can't be trusted. The electron is taken from its band's edge, though by this method it first traps itself in this crystal, by 0.94 eV, which would lower the zero-phonon line by as much. In our tests in GaN, this method's emission peaks were 0.15 to 0.9 eV too low.", "A separate search, for the crystal's doping limits, found this defect lower, with a formation energy at the valence-band top of 18.62 eV at a charge of −3. So which charges are stable isn't settled, nor is any level or energy that this undercuts.", "These numbers aren't settled, and are only for information. The charges that came out stable are +1 and −1.", "With the Fermi level less than 1.48 eV above the valence-band top, or less than 1.24 eV below the conduction-band bottom, its energy is below zero, so it would form until it had pushed the Fermi level back. No growth is in equilibrium with so unstable a crystal. Its own atoms' chemical potentials are on average 0.08 eV higher than those that are used, and one element's may be many times that, which would shift the formation energies, but not the levels.", "Only the nearest neighbours are listed, so longer bonds may be left out. HSE06 often makes so wide a gap too narrow, by a few tenths of an eV or, in the widest, by over 2 eV, so levels may lie further from one edge or both than is given, and one just inside the true gap may be missed. The edges' error also passes into the formation energies of charged states, and of those with a shallow or localised carrier."]}, "run_times": {"this_property": ["Our DFT code, r²SCAN single point, 2 runs (48 atoms): 8 s (24 k-points) and 17 s (80 k-points) on 16 vCPUs (AMD EPYC).", "Our DFT code, r²SCAN single point with band energies, 2 runs (48 atoms, 24 k-points): 10 s (bands at 17 k-points) and 23 s (bands at 79 k-points) on 16 vCPUs (AMD EPYC).", "Our DFT code, HSE06 single point with band energies (48 atoms, 12 k-points, bands at 2 k-points): 3.9 min on 16 vCPUs (Intel Xeon).", "Our DFT code, r²SCAN single point with band energies (48 atoms, 40 k-points, bands at 4 k-points): 18 s on 16 vCPUs (Intel Xeon).", "Our DFT code, r²SCAN DFPT Γ-point phonons, permittivity and Born charges with their ground state (48 atoms, 24 k-points, further k-points of its own for the field's response): 2.9 min on 16 vCPUs (Intel Xeon).", "pydefect, finite-size charge corrections, 16 runs: 2 to 3 s each on 4 vCPUs, summing to 39 s.", "Its runs, timed or not, include those on the perfect crystal, and any on an element, but not those behind its hull of competing phases."]}}